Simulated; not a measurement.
{"formula": "SiC", "space_group": "R3m", "property": "point defect", "of": {"defect": "B on Si's site", "site": ["Si", "3a", 0, 0, 0.2381]}, "method": {"name": "DD-RSH-CAM supercell at one k-point, with the atoms held where r²SCAN left them after a search in PBEsol, and corrected for its size", "program": "VASP 6.6.1, with our DFT code for the band gap and the permittivities, and pydefect 0.10.1 for the correction", "known_error": "Four deep acceptors' levels were 0.4 to 1.2 eV deeper than measured."}, "notes": ["The remaining notes are on the crystal's structure and ground state.", "The gap in r²SCAN is typically 20 to 30% too narrow, by our tests."], "caution": "Some of these results are doubtful; see the notes after them.", "values": {"stable_charges": null, "transition_levels": null}, "structure": {"cell": {"a": 3.079, "c": 52.864}, "sites": [["Si", "3a", 0, 0, 0], ["Si", "3a", 0, 0, 0.0953], ["Si", "3a", 0, 0, 0.2381], ["Si", "3a", 0, 0, 0.381], ["Si", "3a", 0, 0, 0.5238], ["Si", "3a", 0, 0, 0.6191], ["Si", "3a", 0, 0, 0.8095], ["C", "3a", 0, 0, 0.0357], ["C", "3a", 0, 0, 0.131], ["C", "3a", 0, 0, 0.2739], ["C", "3a", 0, 0, 0.4168], ["C", "3a", 0, 0, 0.5595], ["C", "3a", 0, 0, 0.6548], ["C", "3a", 0, 0, 0.8453]], "relaxed_in": "r²SCAN", "starting_structure": "a calculated one from the Materials Project"}, "ground_state": {"method": "r²SCAN", "program": "our DFT code", "energy_above_hull_meV_per_atom": 0, "magnetic_order": "none"}, "notes_on_the_results": {"notes": ["Charges from +1 to −1 were calculated, in a supercell of 126 atoms whose images lie 9.2 Å apart. There, at one mean-value k-point, away from Γ, VASP relaxed ten defect structures with PBEsol, and then, with r²SCAN, the best at each charge that the defect held. A relaxation stops, often at its first step in the second functional, once it is predicted to gain under 4 meV more in the first or 8 meV in the second, and that gain is counted. One that runs out of steps may have up to 50 meV left. The size correction (after Kumagai and Oba) uses a static permittivity of 9.8 to 10.2 by axis. Of three sites it is on the one that is lowest at a charge of −1, by 0.02 and 0.06 eV in PBEsol. Its other charges were started only there, and on another site its levels may differ. Of the seven sites that Si has, only three were calculated.", "VASP then ran DD-RSH-CAM on three of the defect's structures and on the perfect cell, with the atoms held. Those are the states that were stable in r²SCAN or might become so, and the hybrid hasn't tested any other charge. The valence-band top is the perfect cell's highest level, moved by r²SCAN's step from its k-point to the true top, and the gap of 3.0 eV is DD-RSH-CAM's by our DFT code. DD-RSH-CAM's share of exact exchange falls from 100% at short range to 15% at long range, which is the inverse of the crystal's electronic permittivity, and is half way between at 0.3 Å.", "Its levels in DD-RSH-CAM aren't settled, since at a charge of +1 a carrier has a wide orbital, which in so small a cell gains up to 0.2 eV too much by exchange with itself.", "Counting from the valence-band top, the study from r²SCAN's energies, in HSE06's gap of 2.7 eV, has (0/−1) at 0.19 eV. That puts (0/−1) 2.55 eV below HSE06's conduction-band bottom. Not all of that study's levels are settled.", "These further numbers aren't settled. By DD-RSH-CAM's own states, at +1, 0 and −1, (+1/0) lies 0.16 eV above the valence-band top, and (0/−1) lies 0.64 eV above the valence-band top. The energy of so spread a hole depends on the cell. At its one k-point, the perfect crystal's highest filled level lies 0.19 eV below the valence-band top, and the hole gains up to 0.25 eV by exchange with itself."]}, "run_times": {"this_property": ["Our DFT code, r²SCAN DFPT permittivity and Born charges with their ground state (14 atoms, 64 k-points, further k-points of its own for the field's response): 12 s on 16 vCPUs (AMD EPYC).", "Our DFT code, RPA@r²SCAN dielectric matrix at one q-point with its ground state (14 atoms, 16 k-points, 1,298 empty bands, 150 eV screening cutoff): 26 s on 16 vCPUs (AMD EPYC).", "Our DFT code, DD-RSH-CAM single point (14 atoms, 64 k-points): 18 s on 16 vCPUs (AMD EPYC).", "Our DFT code, DD-RSH-CAM's screened stand-in single point with band energies (14 atoms, 64 k-points, bands at 1 k-point): 25 s on 16 vCPUs (AMD EPYC).", "Our DFT code, r²SCAN single point (14 atoms, 64 k-points): 6 s on 4 vCPUs (AMD EPYC).", "Our DFT code, HSE06 single point with band energies (14 atoms, 64 k-points, bands at 1 k-point): 23 s on 16 vCPUs (AMD EPYC).", "Our DFT code, r²SCAN single point with band energies (14 atoms, 169 k-points, bands at 4 k-points): 10 s on 4 vCPUs (AMD EPYC).", "Our DFT code, r²SCAN DFPT Γ-point phonons, permittivity and Born charges with their ground state (14 atoms, 64 k-points, further k-points of its own for the field's response): 23 s on 16 vCPUs (AMD EPYC).", "pydefect, finite-size charge corrections, 13 runs: 2 to 4 s each on 4 vCPUs, summing to 36 s.", "Its runs, timed or not, include those on the perfect crystal, and the semilocal search for the defect's structures."]}}